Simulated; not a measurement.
{"material": "Fd-3m ScNi₂(111) on P6₃/mmc AuSn(0001)", "family": "joints between two conductors", "design": {"substrate": "AuSn", "film": "ScNi2", "fit": 1}, "method": "One abrupt interface between two stoichiometric slabs in vacuum, at 0 K, with the film strained to the substrate. Indices are on the axes of each space group's standard setting. Each crystal was relaxed beforehand in r²SCAN+rVV10 in VASP. The learned potential PET-MAD ranked its faces and endings, and with D3 chose the arrangement, and but for magnetic metals and some other magnets set the film's thinning and inner displacements and each slab's far face, which DFT holds as they are. r²SCAN+rVV10 in our DFT code (PAW, 480 eV, dipole correction) relaxed up to 6 Å on each side of the interface, and the same atoms of each slab alone, for up to three pairs of endings. The values are those of the pair with the highest work of separation less the cost of its two cuts, which is the potential's less what the bare slabs gain in DFT. That pair's bare substrate is then looked up in a table, made once beforehand, of the slabs that this library's calculations relaxed for the same cut of that face. The lowest in the same cell and on the same k-mesh is taken, unless one on another mesh, or in a smaller cell that tiles this one, is clearly lower. Any with more paired anions is passed over. The table's slab is run as it stands, in this cell and on this k-mesh, and here it's 0.24 J/m² lower than the search's own. So the work of separation, the substrate's bare levels and the contact potential are that slab's. The bare film is the search's own, and may not be its lowest.", "check_against_measurements": {"summary": "The works were compared with published values for 30 pairs. The 6 pairs of solid elements, whose values rest on estimated surface energies, were 0.27 J/m² off (root mean square), but the 24 of a metal on a carbide, nitride or boride, mostly measured as liquid drops and then raised by 28% (the median by which the solid metals' calculated surface energies exceed their liquids' measured surface tensions), were 1.3 J/m² too high on average, and their differences hardly beat predicting none (1.15 against 1.26 J/m²). The work functions of 41 faces, nearly all of elements, were 0.31 eV off, and 0.11 eV too low on average. Works between other compounds, and the distance, are unchecked. About a fifth of the library was added after this comparison: most of its magnets, ordered alloys and semimetals, every crystal of over 24 atoms, and those with Pr, Nd or a noble gas.", "properties": {"work of separation": {"bar": "missed, with an error in a change of 1.18 J/m², against a bar of 0.45 and 1.44 for predicting no change", "least_change_taken_as_resolved": "1.45 J/m²"}, "contact potential": {"bar": "missed, with an error in a change of 0.41 eV, against a bar of 0.30 and 0.82 for predicting no change", "least_change_taken_as_resolved": "0.45 eV"}}}, "warnings": ["Nothing tests how far the two crystals would react in time, or whether this interface could be grown. Other faces, endings or oxygen contents can give very different values."], "caution": "Some of these results are doubtful; see the notes after them.", "substrate": {"formula": "AuSn", "space_group": "P6_3/mmc", "lattice_lengths_A": [4.334, 4.334, 5.586], "face": "(0001)", "cells_in_the_ending": 1, "outer_planes_before_relaxing": "Au, Sn at 1.4 Å, Au at 2.8 Å", "on_the_relaxed_bare_face": "each element's outermost atom lies at a depth of 0.0 Å for Sn and 0.9 Å for Au", "bare_work_function_eV": 4.09}, "film": {"formula": "ScNi2", "space_group": "Fd-3m", "lattice_lengths_A": [6.838, 6.838, 6.838], "face": "(111)", "cells_in_the_ending": 1, "outer_planes_before_relaxing": "Sc, Ni at 0.5 Å, Sc at 1.0 Å, Ni₃ at 2.5 Å", "on_the_relaxed_bare_face": "each element's outermost atom lies at a depth of 0.0 Å for Sc and 0.4 Å for Ni", "note": "The lattice lengths are the unstrained crystal's, and the bare levels the strained film's.", "bare_work_function_eV": 3.78}, "fit": "3 cells of ScNi₂(111) on 4 of AuSn(0001), with [11-2] along [11-20], in 65.1 Å² and 94 atoms; the film is strained by +3.5% and +3.5% in the plane and −2.3% along its normal", "values": {"work_of_separation_J_per_m2": 2.81, "shortest_distance_across_A": 2.51, "contact_potential_eV": -0.31}, "standard_errors": {"work_of_separation_J_per_m2": 0.06, "shortest_distance_across_A": 0.03, "contact_potential_eV": 0.47}, "definitions": {"work_of_separation_J_per_m2": "The energy to part the interface into two relaxed slabs, with the film still strained.", "shortest_distance_across_A": "The shortest distance between an atom of the substrate and one of the film.", "contact_potential_eV": "The film's work function less the substrate's, on the bare faces that join.", "standard_errors": "Rough allowances for tied endings or joined cells, a field in a slab, charge in r²SCAN's bands or a semimetal's gap on the k-mesh. They aren't statistical, and leave out the method's own error."}, "search": ["the learned potential PET-MAD, with D3's dispersion, relaxed 48 placings of 6 pairs of endings, and has a work of separation of 3.09 J/m² for this one, against its own bare slabs", "AuSn ends, before relaxing and in one cell of its face, in Au, Sn at 1.4 Å, Au at 2.8 Å", "ScNi₂ ends, before relaxing and in one cell of its face, in Sc, Ni at 0.5 Å, Sc at 1.0 Å, Ni₃ at 2.5 Å"], "other_endings": ["with ScNi₂ ending in Ni₃, Sc at 1.5 Å, Ni at 2.0 Å, Sc at 2.5 Å, the search's own cells rank 0.09 J/m² behind in the same DFT, and that pair was taken no further", "with ScNi₂ ending in Sc, Ni₃ at 1.5 Å, Sc at 3.0 Å, the search's own cells rank 0.17 J/m² behind in the same DFT, and that pair was taken no further", "another pair of endings ties with the first, in this ranking or in the potential's alone, so its values could have come first"], "bonding": "shortest distance across 2.51 Å (Ni–Au, the film's atom first); contacts within 1.17 times their covalent radii and 0.7 Å of both atoms' shortest: Ni–Au 6.1 per nm² at 2.51–2.75 Å, Ni–Sn 1.5 per nm² at 2.56 Å, Sc–Au 18.4 per nm² at 2.62–3.09 Å, Sc–Sn 3.1 per nm² at 3.10–3.13 Å", "structure": {"cell_A": [[8.669, 0.0, 0.0], [-4.334, 7.507, 0.0], [0.0, 0.0, 38.4]], "symbols": "Sn Au Sn Au Sn Au Sn Au Sn Au Sn Au Sn Au Sn Au Sn Au Sn Au Sn Au Sn Au Sn Au Sn Au Sn Au Sn Au Sn Au Sn Au Sn Au Sn Au Ni Ni Ni Sc Ni Sc Ni Ni Ni Sc Ni Sc Ni Ni Ni Sc Ni Sc Ni Ni Ni Sc Ni Sc Ni Ni Ni Sc Ni Sc Ni Ni Ni Sc Ni Sc Ni Ni Ni Sc Ni Sc Ni Ni Ni Sc Ni Sc Ni Ni Ni Sc Ni Sc", "substrate_atoms": 40, "positions_from_the_learned_potential_A": [[2.16, 1.25, 7.36], [8.66, 0.0, 8.55], [-0.0, 2.5, 10.0], [4.33, 7.51, 11.43], [2.17, 1.25, 12.84], [0.0, 0.0, 14.23], [0.06, 2.53, 15.63], [0.06, 0.02, 16.96], [2.19, 1.29, 18.5], [0.05, 0.11, 19.75], [-0.01, 5.0, 7.36], [6.5, 3.75, 8.55], [-2.17, 6.26, 10.0], [6.5, 3.75, 11.43], [0.0, 5.0, 12.84], [6.5, 3.75, 14.23], [-2.16, 6.23, 15.61], [-2.03, 3.76, 17.04], [-0.24, 4.27, 19.11], [5.65, 3.28, 19.89], [6.49, 1.25, 7.36], [4.33, 0.0, 8.55], [4.33, 2.5, 10.0], [-0.0, 7.51, 11.43], [6.5, 1.25, 12.84], [0.0, 7.51, 14.23], [4.31, 2.58, 15.6], [4.21, 0.07, 16.95], [6.44, 1.17, 18.11], [-0.3, 7.1, 19.66], [4.33, 5.0, 7.36], [2.16, 3.75, 8.55], [2.16, 6.26, 10.0], [2.16, 3.75, 11.43], [4.33, 5.0, 12.84], [2.17, 3.75, 14.23], [2.12, 6.2, 15.68], [2.07, 3.78, 17.31], [4.41, 5.01, 18.19], [2.1, 5.83, 19.5], [-0.09, 2.21, 31.04], [2.14, 0.93, 31.03], [-0.09, 4.66, 31.03], [2.1, 3.44, 29.96], [0.66, 0.94, 29.22], [-0.79, 3.44, 28.83], [-2.95, 7.19, 27.34], [7.87, 0.94, 27.34], [1.38, 2.2, 27.35], [-0.75, 3.44, 25.86], [2.08, 3.45, 25.42], [0.65, 0.91, 25.08], [-1.5, 4.68, 23.46], [0.67, 3.42, 23.45], [7.18, 2.16, 23.47], [0.7, 1.02, 22.21], [-0.75, 3.4, 21.47], [2.37, 3.37, 20.87], [4.25, 4.72, 31.04], [6.47, 3.43, 31.03], [4.25, 7.16, 31.03], [-2.23, 5.94, 29.96], [4.99, 3.44, 29.22], [3.55, 5.94, 28.83], [5.72, 2.18, 27.34], [3.54, 3.44, 27.34], [5.72, 4.7, 27.35], [3.52, 5.93, 25.88], [-2.21, 5.94, 25.4], [5.0, 3.43, 25.18], [2.82, 7.15, 23.5], [4.99, 5.93, 23.52], [2.81, 4.67, 23.48], [4.99, 3.39, 22.43], [3.6, 5.89, 21.57], [-2.39, 5.88, 21.09], [-0.09, 7.22, 31.04], [2.14, 5.94, 31.03], [4.25, 2.15, 31.03], [6.43, 0.93, 29.96], [0.66, 5.94, 29.22], [3.55, 0.93, 28.83], [1.39, 4.68, 27.34], [-0.8, 5.94, 27.34], [1.38, 7.2, 27.35], [3.53, 0.92, 25.88], [6.43, 0.93, 25.41], [0.66, 5.95, 25.0], [2.81, 2.19, 23.55], [4.97, 0.89, 23.48], [-1.52, 7.18, 23.43], [0.6, 5.72, 22.05], [3.46, 1.12, 21.54], [6.36, 0.85, 21.22]], "relaxed_positions_A": [[2.16, 1.25, 7.36], [8.66, 0.0, 8.55], [-0.0, 2.5, 10.0], [4.33, 7.51, 11.43], [2.17, 1.25, 12.84], [0.0, 0.0, 14.23], [0.06, 2.54, 15.65], [0.11, 0.05, 16.96], [2.25, 1.32, 18.64], [0.05, 0.08, 19.72], [-0.01, 5.0, 7.36], [6.5, 3.75, 8.55], [-2.17, 6.26, 10.0], [6.5, 3.75, 11.43], [0.0, 5.0, 12.84], [6.5, 3.75, 14.23], [-2.17, 6.21, 15.66], [-2.04, 3.7, 17.06], [-0.22, 4.19, 19.1], [5.66, 3.29, 19.88], [6.49, 1.25, 7.36], [4.33, 0.0, 8.55], [4.33, 2.5, 10.0], [-0.0, 7.51, 11.43], [6.5, 1.25, 12.84], [0.0, 7.51, 14.23], [4.27, 2.59, 15.63], [4.19, 0.07, 16.96], [6.44, 1.12, 18.12], [-0.28, 7.02, 19.64], [4.33, 5.0, 7.36], [2.16, 3.75, 8.55], [2.16, 6.26, 10.0], [2.16, 3.75, 11.43], [4.33, 5.0, 12.84], [2.17, 3.75, 14.23], [2.11, 6.23, 15.7], [2.1, 3.77, 17.3], [4.43, 5.03, 18.19], [2.12, 5.79, 19.48], [-0.08, 2.22, 31.03], [2.14, 0.94, 31.03], [-0.08, 4.67, 31.02], [2.11, 3.45, 29.95], [0.66, 0.95, 29.22], [-0.78, 3.45, 28.82], [-2.94, 7.2, 27.34], [7.88, 0.95, 27.33], [1.39, 2.21, 27.34], [-0.74, 3.45, 25.84], [2.09, 3.46, 25.42], [0.65, 0.92, 25.05], [-1.48, 4.69, 23.46], [0.69, 3.44, 23.43], [7.2, 2.16, 23.49], [0.71, 1.05, 22.17], [-0.77, 3.39, 21.47], [2.4, 3.43, 20.94], [4.26, 4.73, 31.03], [6.48, 3.44, 31.03], [4.25, 7.17, 31.02], [-2.23, 5.95, 29.95], [5.0, 3.45, 29.22], [3.55, 5.95, 28.82], [5.73, 2.19, 27.34], [3.55, 3.45, 27.33], [5.73, 4.71, 27.34], [3.52, 5.93, 25.86], [-2.21, 5.95, 25.4], [5.0, 3.44, 25.17], [2.84, 7.16, 23.51], [5.0, 5.95, 23.49], [2.83, 4.68, 23.46], [5.05, 3.39, 22.43], [3.59, 5.94, 21.57], [-2.39, 5.88, 21.06], [-0.08, 7.23, 31.03], [2.14, 5.95, 31.03], [4.25, 2.17, 31.02], [6.44, 0.94, 29.95], [0.66, 5.95, 29.22], [3.55, 0.94, 28.82], [1.39, 4.69, 27.34], [-0.79, 5.95, 27.33], [1.39, 7.21, 27.34], [3.53, 0.93, 25.85], [6.43, 0.94, 25.41], [0.67, 5.97, 24.99], [2.83, 2.21, 23.5], [4.98, 0.89, 23.48], [-1.51, 7.2, 23.42], [0.6, 5.74, 22.05], [3.5, 1.1, 21.5], [6.37, 0.84, 21.2]], "largest_force_eV_per_A": 0.016}, "notes_on_the_results": {"warnings": ["The joined cell has rearranged, moving an atom of Au in AuSn by 2.1 Å, and another search could end elsewhere.", "Alone, the slab of AuSn has rearranged, moving an atom of Au by 2.9 Å. Its bare levels are that slab's, and the work is measured against it.", "The method joins the film to the table's slab again only where under 0.5 J/m² of work is left, so this joined cell is the search's own, and may not be the lowest. A lower one would have a higher work, and could have another line-up and dipole.", "The comparison with measurements had each search's own bare slabs and joined cell, so it doesn't test a work that is found this way."]}, "run_times": ["structure search with the learned potential PET-MAD and D3 (94 atoms): 205 s on 16 vCPUs (Intel Xeon).", "r²SCAN+rVV10 relaxation of a slab in our DFT code, 7 runs (40 to 94 atoms): 54 to 276 s each on 16 vCPUs (Intel Xeon).", "r²SCAN+rVV10 single point of a slab in our DFT code, 7 runs (40 to 94 atoms): 31 to 275 s each on 16 vCPUs (AMD EPYC, Intel Xeon).", "r²SCAN+rVV10 single point of the table's slab in our DFT code (40 atoms): 55 s on 16 vCPUs (Intel Xeon)."]}